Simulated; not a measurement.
{"formula": "K4MgCdSn2", "space_group": "P-6m2", "property": "band gap", "method": {"name": "HSE06, without phonons or spin–orbit coupling, but for the values that name the coupling", "program": "dft", "known_error": "In our tests HSE06 closed several narrow gaps, of up to 0.3 eV, and an optical one of 0.75 eV. A zero can also be false where the real crystal has a lower symmetry."}, "notes": ["The change that spin–orbit coupling makes to the gap is from HSE06 made self-consistent with it.", "A gap that the coupling opens usually lies between inverted bands.", "The remaining notes are on the crystal's structure and ground state.", "The ground state's two gaps alone don't show whether spin–orbit coupling has inverted the bands."], "caution": "The crystal's structure or ground state is in some doubt; see the notes after the results.", "structure": {"cell": {"a": 5.238, "c": 12.176}, "sites": [["K", "2g", 0, 0, 0.3388], ["K", "2h", "1/3", "2/3", 0.165], ["Mg", "1e", "2/3", "1/3", 0], ["Cd", "1f", "2/3", "1/3", 0.5], ["Sn", "1a", 0, 0, 0], ["Sn", "1d", "1/3", "2/3", 0.5]], "relaxed_in": "r²SCAN", "starting_structure": "a calculated one from the Open Quantum Materials Database"}, "values": {"band_gap_eV": 0.0, "band_gap_with_spin_orbit_eV": 0.1}, "ground_state": {"method": "r²SCAN", "program": "dft", "energy_above_hull_meV_per_atom": 23, "band_gap_eV": 0.0, "band_gap_with_spin_orbit_eV": 0.12, "magnetic_order": "none"}, "notes_on_the_results": {"notes": ["The bands touch, cross or nearly do, so any gap is under 0.05 eV.", "The band edges aren't followed once the gap has closed, so how far the bands overlap or have crossed is unknown.", "The remaining notes are on the crystal's structure and ground state.", "The ground state's bands, in r²SCAN, touch or overlap only slightly, and that functional can close a real gap."]}, "run_times": {"this_property": ["HSE06 single point with band energies (8 atoms, 75 k-points, bands at 9 k-points): 61 s on 16 vCPUs (Intel Xeon).", "HSE06+SOC single point with band energies, 6 runs (8 atoms, 75 k-points): from 2.8 min (bands at 3 k-points) to 4.1 min (bands at 6 k-points) on 32 vCPUs (Intel Xeon), summing to 21 min.", "Together these used 12 vCPU-hours."]}}